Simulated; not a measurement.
{"fragment": "TiBr4", "formula": "TiBr4", "covered_by": "CH3*, 10 in the cell, or 7.1 a nm²", "face": "Al₃Ti(110)", "about": "Part of a network of reactions for the thermal atomic layer deposition of Al3Ti on itself. The slab was cut from the crystal at rev-vdW-DF2's lattice (a = 3.833, c = 8.610 Å), and is 8.1 Å thick, with its lowest 57% of atoms held and Al outermost. In rev-vdW-DF2 it had the lowest surface energy of 23 endings of 9 low-index faces that aren't polar, each in its smallest cell, at chemical potentials midway between those of the film's equilibria with its two neighbouring solids. In rev-vdW-DF2's tests of this slab with Cl, CO and an adatom, a finer k-mesh than the energies' moved an energy of adsorption by up to 0.03 eV (1.9%), a wider cell (where the site was the same) by 0.007 eV (0.5%), and more held layers by 0.07 eV (4.5%), where the percentages are of those energies' mean size.", "method": "Plane-wave PAW DFT in our DFT code. rev-vdW-DF2 made the structures and vibrations, from starts that learned potentials proposed, and r²SCAN+rVV10, optB88-vdW and RPBE are single points on those structures. optB88-vdW is close kin to rev-vdW-DF2, so their agreement shows little. RPBE has no dispersion, so it binds large fragments too weakly, to the slab and to each other. A star marks what is adsorbed. Energies are electronic, with no zero-point energy unless they say so. PET-MAD ran with D3 dispersion. The slab is Al66Ti18, with its lowest 48 atoms held, in a cell of 1.40 nm² by 30 Å, with a dipole correction. Its k-mesh is 2×2 shifted for structures and 3×3 shifted for energies, which are extrapolated from a Gaussian smearing of 0.2 eV. Each energy had a search for lower electronic states. rev-vdW-DF2's also tested for a magnet, and the other methods have spin only where it found one. In a bond or a structure the slab's atoms are marked (s) and the layer's (l), and z is from the slab's highest atom under the layer alone. Atoms count as bonded within 1.22 times the sum of their covalent radii plus 0.1 Å, and hollows of different stacking aren't told apart. Wavenumbers are with the slab held still, so by the reduced mass the stretch of a bond to one of its atoms is too low, by up to about half where that atom is much the lighter. The layer is held still too, so the stretch of a heavy atom's bond to one of its light atoms can be several times too low. The layer's copies are spectators, and whatever the equation names is added to them. Every structure has that same count, which stay whole on the slab but are arranged anew, and its energy is taken against the layer alone, as its own search arranged it, which needn't be the lowest way. What is added can squeeze the spectators into the rest of a small cell, which can cost more than on a wide face at this coverage. Only a metal atom that is added, bare or in a complex, may bond to spectators, and not if one of its ligands is their like. Any other bond to one counts as another species, and so as another step. Whether such a layer would form, or last at a process's temperature, isn't tested here.", "the_layer_alone_in_rev-vdW-DF2": {"copies_by_their_bonds": {"C to 1 Al": 10}}, "known_errors": ["Against 9 binding energies of H, O and small molecules on Ru, Rh and Ir, derived from measurements, the mean absolute error was 0.33 eV (29% of the mean size) in rev-vdW-DF2, 0.49 (43%) in r²SCAN+rVV10, 0.33 (29%) in optB88-vdW and 0.29 (25%) in RPBE. In rev-vdW-DF2, all of them were too strong. RPBE's error is mostly that of NH₃ and two alkanes, which it binds too weakly or not at all. In rev-vdW-DF2, 7 differences between them of over 0.2 eV (0.61 on average) were 25% off, and 100% had the right sign. So rev-vdW-DF2 missed our pass mark (0.2 eV and 25%, with differences under 50% off and 85% right in sign). Trends between faces are barely tested. No measured case had a halogen, a precursor or a large ligand, or was on Mo or a compound.", "In all 26 whole reactions that were checked against tabulated enthalpies (of metal halides, carbonyls and RuO₄), all four methods put the way from the gaseous precursor to the film too far uphill, by a mean 1.6 to 1.9 eV a molecule (47% to 57% of the mean size). Their spread doesn't show this error, and how it's shared among the steps is unknown.", "That check is of clean faces. Among spectators only two values were checked, water's binding among O on Ru and CO's barrier to burning among O on Rh (with 0.44 of a layer, against the measured 0.5), and the mean absolute error was 0.18 eV (20% of the mean size) in rev-vdW-DF2, 0.33 (37%) in r²SCAN+rVV10, 0.18 (21%) in optB88-vdW and 0.27 (30%) in RPBE. These are too few for a pass.", "A lower arrangement may exist. A fragment that is no step's reactant has seldom had such a start.", "Of 161 random states and tops on covered faces, a search twice as long from another seed found one lower by over 0.1 eV for 29 (18%), by 1.12 eV at most, and only a higher one for 25. It found one for 1 of the 2 that had none.", "In 14 random cases with no spin in the narrower cells, VASP's r²SCAN+rVV10 gave the saddles' heights over their two ends within 0.008 eV of this program's on average (1.0% of their mean size), and 0.04 eV at worst."], "search": "The learned potential PET-MAD relaxed 56 starts, and then 96 changes to the lowest. The starts brought the free molecule down onto the layer or into a hole in it, or took its poses from the clean face, so a lower form may lie behind a barrier. Some were set aside, as one of the slab's atoms left its site (10 starts). Another learned potential relaxed the lowest again. DFT relaxed 6 of the proposed structures.", "reaction": "TiBr4(g) → TiBr4*", "its_energy_eV": {"covered": {"rev-vdW-DF2": -0.42, "r²SCAN+rVV10": -0.45, "optB88-vdW": -0.59, "RPBE": 0.22, "range": "0.81 eV, 193% of their mean size (0.17 eV without RPBE)", "signs": "differ, but only by RPBE's"}, "clean": {"rev-vdW-DF2": -2.3, "r²SCAN+rVV10": -2.47, "optB88-vdW": -2.31, "RPBE": -1.0}}, "rise_from_the_clean_face_eV": {"rev-vdW-DF2": 1.88, "r²SCAN+rVV10": 2.02, "optB88-vdW": 1.72, "RPBE": 1.22, "range": "0.80 eV, 47% of their mean size (0.30 eV without RPBE)", "signs": "agree"}, "entrance": {"about": "A rough estimate of what it costs to get through the layer. PET-MAD pressed the molecule through the layer onto the slab and lifted it off in several ways, and DFT relaxed only the highest point of the lowest one or two, with the height of its centre held and springs that keep its bonds from stretching far, which can raise it. A point whose layer then moved by over 0.8 Å is passed over, so the easiest way in may be lower. It lay 2.6 Å from the slab. That is no saddle, it includes any rearranging of the layer, and the factor has no entropy.", "above_the_free_molecule_eV": {"r²SCAN+rVV10": 0.8, "optB88-vdW": 1.14, "RPBE": 3.58, "signs": "agree"}, "°C": [200, 300, 400], "log10_Boltzmann_factor": {"rev-vdW-DF2": [-11.7, -9.7, -8.2], "r²SCAN+rVV10": [-8.5, -7.0, -6.0], "optB88-vdW": [-12.1, -10.0, -8.5], "RPBE": [-38.1, -31.5, -26.8], "range": [29.6, 24.5, 20.8], "range_without_RPBE": [3.6, 3.0, 2.5]}}, "in_rev-vdW-DF2": {"bonded": "it lies clear of the slab", "bonded_on_the_clean_face": "Ti to 4 Al and 1 Ti; Br to 1 Al (×4)", "bonds_to_the_slab_Å": "none, and the nearest contact is 5.22 Å", "own_bonds_Å": {"Ti1–Br2": 2.34, "Ti1–Br3": 2.34, "Ti1–Br4": 2.34, "Ti1–Br5": 2.33}, "bader_charge_e": "not given, as its basins were doubtful", "work_function_eV": {"the_layer_alone": 4.74, "with_it": 4.89}, "wavenumbers_cm-1": "12 14 18 20 23 25 68 69 85 85 86 213 371 373 383", "to_the_nearest_spectators_Å": ["Br3–H(l) 3.02", "Br2–H(l) 3.03", "Br3–H(l) 3.14"], "structure_Å": "Ti1 0.00 0.00 5.64; Br2 -1.66 -1.46 4.86; Br3 2.09 -0.75 4.90; Br4 -0.39 2.13 4.77; Br5 -0.04 0.08 7.97; H(l) 2.13 1.09 2.51; H(l) -2.91 -2.80 2.46; H(l) 1.83 -2.72 2.48"}, "notes": ["TiBr4* is bound differently on the clean face (Ti to 4 Al and 1 Ti; Br to 1 Al (×4)), so the two faces' values are of unlike states."], "doubts": ["Some of these results are doubtful; see the notes after them."], "notes_on_the_results": {"doubts": ["In rev-vdW-DF2 1 of 6 starts of TiBr4* didn't stay as they were. The lowest of those moved an atom of the surface by 2.7 Å, 0.13 eV above the given state.", "TiBr4* on the clean face has a moment in r²SCAN+rVV10 that differs from rev-vdW-DF2's by over 2 μB, so that energy may include the slab's own magnetism.", "TiBr4* on the clean face had the program's warning on its electronic state: unconfirmed state.", "The layer itself may not last. In rev-vdW-DF2 a structure of it in which one of the slab's atoms left its site lay 0.38 eV lower, and was set aside."]}, "run_times": ["a search for a fragment's layers with the learned potential PET-MAD (172 atoms): 10,396 s on 16 vCPUs (AMD EPYC).", "anneals by molecular dynamics, and relaxations with a learned potential, and not DFT (124 atoms): 43 s on one shared H100.", "relaxations with a learned potential, and not DFT, 2 runs (124 to 129 atoms): 2 s each on one shared H100.", "rev-vdW-DF2 relaxation of a slab in our DFT code, 10 runs (124 to 129 atoms): 133 to 442 s each on 16 vCPUs (AMD EPYC, Intel Xeon).", "rev-vdW-DF2 single point on a slab in our DFT code, with a search for lower electronic states, 6 runs (124 to 129 atoms): 26 to 340 s each on 16 vCPUs (AMD EPYC, Intel Xeon).", "a search for a fragment's poses with the learned potential PET-MAD (89 atoms): 945 s on 16 vCPUs (Intel Xeon).", "a search for a fragment's poses among spectators with the learned potential PET-MAD (129 atoms): 1,568 s on 16 vCPUs (Intel Xeon).", "r²SCAN+rVV10 single point on a slab in our DFT code, with a search for lower electronic states, 3 runs (124 to 129 atoms): 123 to 296 s each on 16 vCPUs (AMD EPYC, Intel Xeon).", "optB88-vdW single point on a slab in our DFT code, with a search for lower electronic states, 3 runs (124 to 129 atoms): 45 to 106 s each on 16 vCPUs (AMD EPYC, Intel Xeon).", "RPBE single point on a slab in our DFT code, with a search for lower electronic states, 3 runs (124 to 129 atoms): 34 to 76 s each on 16 vCPUs (AMD EPYC).", "rev-vdW-DF2 force constants of an adsorbate by finite differences in our DFT code (129 atoms): 478 s on 16 vCPUs (AMD EPYC).", "rev-vdW-DF2 relaxation with a molecule's height held in our DFT code, with the learned potential PET-MAD choosing the steps, 2 runs (129 atoms): 277 to 527 s each on 16 vCPUs (AMD EPYC, Intel Xeon).", "rev-vdW-DF2 single point on a slab in our DFT code, with a search for lower electronic states (129 atoms): 208 s on 32 vCPUs (AMD EPYC).", "r²SCAN+rVV10 single point on a slab in our DFT code, with a search for lower electronic states (129 atoms): 729 s on 32 vCPUs (AMD EPYC).", "optB88-vdW single point on a slab in our DFT code, with a search for lower electronic states (129 atoms): 192 s on 32 vCPUs (Intel Xeon).", "RPBE single point on a slab in our DFT code, with a search for lower electronic states (129 atoms): 223 s on 32 vCPUs (Intel Xeon)."]}